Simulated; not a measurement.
{"subject": "Diffusion of one W adatom on one layer of pseudomorphic Ta on Mo(110)", "series": ["Adatoms on one layer of pseudomorphic Ta on Mo(110), in which the adatom changes", "W adatoms on Mo(110), with a pseudomorphic cap beneath them, in which the cap changes"], "substrate": "The cell has Mo₄₈Ta₁₆ and one adatom, in 10.89 × 10.89 Å at 109°, and is 22.2 Å high. It was cut from the bcc crystal (a = 3.143 Å in r²SCAN+rVV10), with close-packed rows along x, and its lowest 32 atoms are held. The added element's arrangement is a chosen model, begun on the sites that continue the metal's own stacking, and wasn't compared with others, such as mixed, clustered or misfitted ones. The clean slab was relaxed in each semilocal method, also from one random shake, which found nothing lower by over 0.02 eV. No other reconstruction was tried, whatever the real face does.", "method": {"r²SCAN+rVV10": "Plane-wave PAW in the DFT code, with a cutoff of 450 eV (the middle of a smooth one), 3 × 3 k-points centred on Γ, Gaussian smearing of 0.15 eV extrapolated to zero, and a dipole correction. Spin is collinear, with a free moment. Each site and saddle is converged to 0.03 eV/Å on DFT's own forces, and each saddle's DFT curvature along its path is negative or nearly zero, unless a doubt says otherwise. Forces had an SCF tolerance of 1e-6 eV an atom, which is looser than the default. Each energy had the default, and the program's search for lower electronic states.", "PBEsol": "Converged in the same way at its own lattice constant (-0.4%), with a cutoff of 420 eV. Its points began at r²SCAN+rVV10's, and it had no search of its own for other sites or paths.", "RPBE": "Converged in the same way at its own lattice constant (+1.0%), with a cutoff of 420 eV. Its points began at r²SCAN+rVV10's, and it had no search of its own for other sites or paths.", "search": "The learned potential PET-MAD-S v1.6.0 and then PET-OMat-S v1.0.0, corrected to this case's 10 r²SCAN+rVV10 points, proposed the structures. From 6 unlike places it found 1 site and traced 2 paths between sites, and 2 exchanges with one surface atom, of which DFT followed the lowest if it came within about 0.6 eV of the hops. Every energy here is DFT's, but which sites a saddle joins, and the stability of each point in other directions, rest on that corrected potential. An exchange that DFT didn't follow can still end far below the adatom's lowest site.", "left_out": "The energies have no zero-point or thermal part, and no spin–orbit coupling. The cell is neutral, and the surface has no defects but those named."}, "known_errors": ["No measurement on a strained, capped, alloyed or partly covered metal was compared. Against 87 measured barriers on flat faces, mostly of metals, r²SCAN+rVV10's median error is 26% (0.08 eV), more often too high than too low, which misses our mark of 20%. Between cases that share an adatom or a substrate and differ by over 0.1 eV, it has the right order in 169 of 186 pairs, with a mean error of 47% of the mean difference. The measurements have errors too, and those of different laboratories sometimes differ severalfold. On the 67 that all three have, the median errors are 25% in r²SCAN+rVV10, 26% in PBEsol and 19% in RPBE.", "Against 26 measured adsorption energies of metal atoms, nearly all on metals, r²SCAN+rVV10's median error is 26% (0.53 eV; always guessing the measured median gives 15%), and it binds too strongly in 21. That misses our mark of 10%.", "A harder search from other starts, begun on another potential, was made for 24 random cases of this sort. It changed none of 31 barriers by over 0.03 eV, and 2 more had a value in only one of the searches. Rearranged structures are only met by chance, and it met one over 0.1 eV below the usual search's lowest in 1 of those cases. In one its lowest site was 1.6 eV (20%) higher.", "In 15 random cases on flat metals, two more layers with a finer k-mesh and more vacuum changed barriers by a mean of 0.01 eV (2% of their mean size) and at most 0.03 eV, and adsorption energies by a mean of 0.04 eV (1% or less of their mean size) and at most 0.14 eV. In 1 case the larger cell gave no barrier. In one more the two cells' lowest sites were unlike structures, 2.8 eV apart.", "In 11 random cases on flat metals, a wider cell changed barriers by a mean of 0.01 eV (3% of their mean size) and at most 0.07 eV, and adsorption energies by a mean of 0.04 eV (1% of their mean size) and at most 0.11 eV. In one more the two cells' lowest sites were unlike structures, 1.1 eV apart."], "meanings": "An adsorption energy is from the clean slab and the free atom, and is negative where the atom binds. A barrier for hopping is the highest saddle on the lowest route that was found from the adatom's lowest site to a copy of it, less that site's energy. A structure counts as rearranged, and not as a site, if an atom of the slab has left its place, or if the adatom lies over 2 Å below where it would touch the slab from above (by covalent radii).", "energies_eV": {"barrier for hopping, in the easiest direction": {"r²SCAN+rVV10": 0.6, "PBEsol": 0.62, "RPBE": 0.602}, "adsorption energy": {"r²SCAN+rVV10": -5.864, "PBEsol": -6.661, "RPBE": -5.503}}, "agreement_between_methods": ["The barrier for hopping spans 0.020 eV among these 3 methods, or 3% of their mean size.", "The adsorption energy spans 1.158 eV among these 3 methods, or 19% of their mean size.", "They agree on the sign of each energy that more than one of them gives."], "rates_per_second": {"about": "At 25, 100, 250 and 400 °C, for crossing one copy of that saddle from the site that its barrier counts from, by transition-state theory with no tunnelling or recrossing. Every method takes r²SCAN+rVV10's prefactors, which treat the adatom alone, on a held slab, as a quantum harmonic oscillator. The prefactors haven't been checked against measurements, and an error of 0.1 eV in a barrier changes a rate 49-fold at 25 °C and 5.6-fold at 400 °C.", "hopping, in the easiest direction": {"prefactor": "2.0e12, 2.0e12, 2.0e12, 2.0e12 (from vibrations of 1.7, 3.2 and 5.2 THz at the site, and 2.9 and 4.8 THz across the saddle)", "r²SCAN+rVV10": "1.4e2, 1.6e4, 3.3e6, 6.4e7", "PBEsol": "6.6e1, 8.4e3, 2.1e6, 4.5e7", "RPBE": "1.3e2, 1.5e4, 3.1e6, 6.2e7", "fastest_over_slowest": "2.2, 1.9, 1.6, 1.4"}}, "routes_in_r²SCAN+rVV10": {"barrier for hopping, in the easiest direction": "Routes of this height span the whole plane. On the corrected potential one of them has 1 move, of 2.7 Å, and advances by (-0.9, 2.6) Å."}, "sites_and_saddles_in_r²SCAN+rVV10": {"lowest site": {"place": "a long bridge (the lattice's own site)", "nearest_neighbours_A": "2 Ta at 2.51, 2 Ta at 2.79", "height_over_the_clean_slab's_outermost_atom_A": 1.86, "most_displaced_atom_of_the_slab": "Ta, by 0.14 Å", "adatom's_Bader_charge_e": -0.6, "adatom's_Hirshfeld_moment_muB": 0.0, "change_in_the_work_function_eV": -0.39, "atoms_around_the_adatom_A": "W 0.00 0.00 0.00; Ta 0.93 1.32 -1.92; Ta -0.94 -1.32 -1.92; Ta 1.79 -1.27 -1.73; Ta -1.79 1.27 -1.73; Mo 0.00 0.00 -4.15"}, "saddle of the hop": {"energy_over_the_lowest_site_eV": 0.6, "place": "a short bridge", "nearest_neighbours_A": "2 Ta at 2.46", "height_over_the_clean_slab's_outermost_atom_A": 1.93, "most_displaced_atom_of_the_slab": "Ta, by 0.14 Å", "adatom's_Bader_charge_e": -0.53, "adatom's_Hirshfeld_moment_muB": 0.63, "cell's_moment_muB": 0.54, "change_in_the_work_function_eV": -0.4, "adatom's_rough_share_of_the_motion_along_the_path": 0.93, "atoms_around_the_adatom_A": "W 0.00 0.00 0.00; Ta -1.44 -0.01 -2.00; Ta 1.44 0.01 -2.00; Ta -0.41 -2.49 -1.83; Ta 0.41 2.49 -1.83; Ta 2.30 -2.58 -1.89; Ta -2.30 2.58 -1.89"}}, "clean_surface": {"work_function_eV": {"r²SCAN+rVV10": 4.97, "PBEsol": 4.87, "RPBE": 4.64}, "top_layer's_d_band_centre_from_the_Fermi_level_eV": {"r²SCAN+rVV10": {"Ta": 1.08}}}, "free_atom": {"moment_muB": {"r²SCAN+rVV10": 6.0, "PBEsol": 6.0, "RPBE": 6.0}, "note": "Each is that method's lowest state, while the real atom has 4 unpaired electrons (by ASE's table)."}, "run_times": ["r²SCAN+rVV10 relaxation of a bulk metal in the DFT code (1 atoms): 9 s on 8 vCPUs (AMD EPYC).", "r²SCAN+rVV10 relaxation of a clean slab (64 atoms): 520 s on 16 vCPUs (AMD EPYC).", "search for sites and paths on the learned potential PET-MAD-S v1.6.0 (65 atoms): 272 s on 8 vCPUs (AMD EPYC).", "r²SCAN+rVV10 single points that steer the search in the DFT code, 2 runs (65 atoms): 430 to 627 s each on 16 vCPUs (Intel Xeon, Intel Xeon 6975P-C).", "search for sites and paths on the learned potential PET-OMat-S v1.0.0, corrected to the DFT points so far, 2 runs (65 atoms): 152 to 238 s each on 8 vCPUs (AMD EPYC).", "r²SCAN+rVV10 points that settle a minimum, and its search for lower states, in the DFT code (65 atoms): 905 s on 16 vCPUs (Intel Xeon 6975P-C).", "r²SCAN+rVV10 points that settle a saddle, and its search for lower states, in the DFT code (65 atoms): 1,571 s on 16 vCPUs (Intel Xeon 6975P-C).", "r²SCAN+rVV10 single point of a clean slab, with the search for lower states, in the DFT code (64 atoms): 601 s on 16 vCPUs (AMD EPYC).", "r²SCAN+rVV10 states of a free atom in the DFT code (1 atoms): 31 s on 8 vCPUs (AMD EPYC).", "r²SCAN+rVV10 single points for the adatom's vibrations in the DFT code, 2 runs (65 atoms): 470 to 1,270 s each on 16 vCPUs (Intel Xeon, Intel Xeon 6975P-C).", "PBEsol relaxation of a bulk metal in the DFT code (1 atoms): 7 s on 8 vCPUs (AMD EPYC).", "PBEsol relaxation of a clean slab, 2 runs (64 atoms): 19 to 266 s each on 16 vCPUs (AMD EPYC).", "PBEsol single point of a clean slab, with the search for lower states, in the DFT code (64 atoms): 254 s on 16 vCPUs (AMD EPYC).", "PBEsol states of a free atom in the DFT code (1 atoms): 13 s on 8 vCPUs (AMD EPYC).", "PBEsol points that settle a minimum, and its search for lower states, in the DFT code (65 atoms): 367 s on 16 vCPUs (AMD EPYC).", "PBEsol points that settle a saddle, and its search for lower states, in the DFT code (65 atoms): 705 s on 16 vCPUs (AMD EPYC 9755).", "RPBE relaxation of a bulk metal in the DFT code (1 atoms): 7 s on 8 vCPUs (AMD EPYC).", "RPBE relaxation of a clean slab, 2 runs (64 atoms): 15 to 262 s each on 16 vCPUs (AMD EPYC).", "RPBE single point of a clean slab, with the search for lower states, in the DFT code (64 atoms): 332 s on 16 vCPUs (AMD EPYC).", "RPBE states of a free atom in the DFT code (1 atoms): 13 s on 8 vCPUs (AMD EPYC).", "RPBE points that settle a minimum, and its search for lower states, in the DFT code (65 atoms): 533 s on 16 vCPUs (AMD EPYC 9755).", "RPBE points that settle a saddle, and its search for lower states, in the DFT code (65 atoms): 1,071 s on 16 vCPUs (Intel Xeon)."]}